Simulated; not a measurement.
{"formula": "Ag4Zn5Ga", "space_group": "P4/mmm", "property": "orbital make-up of the electronic states", "method": {"name": "r²SCAN, with Löwdin's projections of the states", "program": "our DFT code", "known_error": "In our tests on 61 crystals, our DFT code and VASP agreed within 0.05 eV on a centre and 1 point on a share nine times in ten, but another choice of orbitals often changes a share by 10 to 60% of itself, and typically moves a centre by 0.1 eV, or by 0.3 for an early metal's d and 0.7 for a metal's p."}, "notes": ["Our DFT code projects the states on free atoms' orbitals, made orthogonal by Löwdin's method, and our own script averages over energy, so counts and shares are approximate.", "A shell's centre is the mean energy of the middle 80% of its filled states, over all its element's atoms, and its marks are the means around their 10% and 90% points. Its count includes its share of the bonds, so a formally empty shell has one too.", "In our tests against measurement (in arXiv:1505.05245 and arXiv:2007.11150), r²SCAN put the d states of Zn and Cd 1.6 to 3.2 eV too high.", "Energies are from the Fermi level, and states are counted down to −12 eV, or −17 for Zn 3d, Ga 4s and Ga 4p. A shell may have gaps between its marks, so its centre is a mean and needn't be a level. Weight in a distant band can pull a mark far out, and the centre too.", "Densities of states are of both spins, and are converged to about 5%, except beside narrow peaks and in dips. Those at the Fermi level are averaged over about 0.1 eV, so beside a steep edge they take in its tail."], "caution": "Some of these results are doubtful; see the notes after them.", "structure": {"cell": {"a": 2.872, "c": 19.001}, "sites": [["Ag", "2g", 0, 0, 0.0983], ["Ag", "2g", 0, 0, 0.2965], ["Zn", "1c", 0.5, 0.5, 0], ["Zn", "2h", 0.5, 0.5, 0.1969], ["Zn", "2h", 0.5, 0.5, 0.3984], ["Ga", "1b", 0, 0, 0.5]], "relaxed_in": "r²SCAN", "starting_structure": "a calculated one from the Alexandria database"}, "values": {"filled_shells": {"Ag 4d": {"electrons_per_atom": 9.9, "centre_eV": -5.45, "lower_mark_eV": -6.9, "upper_mark_eV": -4.4}, "Zn 3d": {"electrons_per_atom": 10.0, "centre_eV": -7.91, "lower_mark_eV": -8.3, "upper_mark_eV": -7.2}, "Ga 4s": {"electrons_per_atom": 1.4, "centre_eV": -6.27, "lower_mark_eV": -10.6, "upper_mark_eV": -1.3}, "Ga 4p": {"electrons_per_atom": 2.8, "centre_eV": -4.36, "lower_mark_eV": -9.0, "upper_mark_eV": -1.0}}, "states_at_the_fermi_level_per_eV_per_atom": 0.28, "mean_states_per_eV_per_atom_in_ranges_from_the_fermi_level": {"−1.5 to 0 eV": 0.26, "−0.3 to 0 eV": 0.27, "0 to 0.3 eV": 0.3, "0 to 1.5 eV": 0.28}, "shares_at_the_fermi_level_percent": {"Ga 4p": 10, "Ag 4d": 6, "Ga 4s": 5, "Zn 3d": 1, "the rest": 78}, "states_at_the_fermi_level_per_eV_per_atom_of_its_element": {"Ag 4d": 0.04, "Zn 3d": 0.006, "Ga 4s": 0.15, "Ga 4p": 0.28}}, "ground_state": {"method": "r²SCAN", "program": "our DFT code", "energy_above_hull_meV_per_atom": 57, "magnetic_order": "none"}, "notes_on_the_results": {"notes": ["Within 1.5 eV of the Fermi level the density of states, per eV and atom and averaged over about 0.1 eV, is highest (0.31) at +0.15 eV. Within 1.5 eV of the Fermi level it is lowest (0.24) at −0.65 eV.", "The rest of the states lies in shells that aren't named, such as most elements' outer s, or in no orbital, as between the atoms. At the Fermi level it is so large that the named shells are a poor description. Most metals' empty p shells aren't projected on, so their neighbours' counts and shares take in part of that weight."]}, "run_times": {"this_property": ["Our DFT code, r²SCAN single point with density of states (10 atoms, 432 k-points, 2,116-point k-mesh for the density of states): 20 s on 16 vCPUs (AMD EPYC)."]}}